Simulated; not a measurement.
{"formula": "Zr2GeSiTe2", "space_group": "P-4m2", "property": "optical response and colour of a metal", "method": {"name": "r²SCAN+rVV10", "program": "dft", "known_error": "In our tests on 21 metals, its reflectance near 633 nm missed the measured one by 4 percentage points in the median, but by 19 to 28 in copper, TiN and AuAl₂, and in an earlier test by 38 in VN."}, "notes": ["The spectrum is that of independent particles, without local fields or spin–orbit coupling. The free electrons' damping isn't calculated, but taken as 0.1 eV. The transitions between bands are smeared by 0.1 eV, and their lifetimes, which would smooth peaks and dips, are left out.", "A reflectance is a flat surface's at normal incidence, and the colour is that of its mirror reflection in daylight. They and ε are means over polarisations. The film is free-standing and has that mean ε, and the sunlight is AM1.5G. The sphere is far smaller than the wavelength, and a value for a range is a mean over photon energy. The dip is the lowest clear local minimum from 390 to 750 nm, and its place is only rough.", "Local fields would change ε most for light polarised perpendicular to its layers.", "The lowest plasmon is taken as the first energy at which ε₁ rises through zero with an ε₂ under 2, or under 5 if that zero is sharp. The strongest peak of energy loss can lie far higher. Over 8 eV ε₁ often grazes zero, so the plasmon can be many eV wide, and another zero could have counted. Its energy hasn't been tested against measurement."], "values": {"unscreened_plasma_energy_of_free_electrons_eV": 3.26, "least_unscreened_plasma_energy_over_polarisations_eV": 1.33, "polarisation_of_plasmon_and_onset": "across c", "lowest_plasmon_eV": 17.83, "interband_onset_eV": null, "reflectance_percent": {"450 nm": 42, "550 nm": 40, "633 nm": 37, "650 nm": 37}, "permittivity_at_633_nm": {"ε1": 11, "ε2": 9.9}, "dip_in_reflectance": {"wavelength_nm": 740, "reflectance_percent": 35}, "interband_ε2": {"0.5 eV": 53, "0.75 eV": 19, "1 eV": 9.5, "1.25 eV": 9.7, "1.5 eV": 9.2, "2 eV": 9.9, "3 eV": 15, "5 eV": 13}, "colour_CIELAB": {"L*": 70, "a*": -2, "b*": -3, "C*": 4}, "sunlight_absorbed_by_an_opaque_piece_percent": 55, "daylight_through_a_10_nm_film_percent": 33, "width_of_hyperbolic_range_eV": 0.13, "absorption_of_a_small_sphere_in_water_um2_per_um3": {"400 to 700 nm": 9.8, "700 to 1350 nm": 7.9}, "mean_interband_ε2_from_800_to_2500_nm": 17}, "structure": {"cell": {"a": 3.724, "c": 9.775}, "sites": [["Zr", "2g", 0, 0.5, 0.219], ["Ge", "1a", 0, 0, 0], ["Si", "1b", 0.5, 0.5, 0], ["Te", "2g", 0, 0.5, 0.647]], "relaxed_in": "r²SCAN+rVV10", "starting_structure": "a calculated one from the Open Quantum Materials Database"}, "ground_state": {"method": "r²SCAN+rVV10", "program": "dft", "energy_above_hull_meV_per_atom": 4, "magnetic_order": "none"}, "notes_on_the_results": {"notes": ["The free electrons' plasma energy is 3.26 eV (3.9 across c and 1.3 along c). The plasmon is given for light polarised across c, where the crystal conducts best. That polarisation's ε₁ first rises through zero at 1.30 eV, but with an ε₂ of 10 that is too damped to count as a plasmon. The lowest zero that is sharp, or has little loss, is the plasmon at 17.83 eV.", "Up to 8 eV, the mean ε₂ of the transitions between bands has a local peak of 15 at 4.7 eV. For light polarised across c, the ε₂ of the transitions between bands is already over 1 at 0.3 eV, the lowest energy that is looked at, so no onset is given. A clear window, in which it stays under 1 just above the plasmon, is looked for only where the plasmon lies under 5 eV.", "Between 0.5 and 5 eV, a small sphere of it in water absorbs with its most prominent peak at 1.34 eV, where its cross-section for each volume is 9.3 μm² per μm³ and ε is 0.69 + 10i for the polarisation that absorbs most. By 5 eV that cross-section has risen further, to 42. The sphere's plasmon needs ε₁ near −3.5 and a small ε₂.", "From 0.84 eV to 0.97 eV the crystal is hyperbolic: ε₁ is negative for one polarisation and positive for another, and in both larger in size than ε₂. The loss matters least at 0.89 eV, where ε is −19 + 15i across c and 11 + 7.8i along c. Its lower end is set by the positive ε₁, and just beyond it ε is 8.6 + 8.7i along c. Its upper end is set by the negative ε₁, and just beyond it ε is −12 + 12i across c."]}, "run_times": {"this_property": ["r²SCAN+rVV10 single point with independent-particle optics (6 atoms, 432 k-points, 88 bands, k·p interpolation between the k-points): 56 s on 4 vCPUs (AMD EPYC)."]}}